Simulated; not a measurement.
{"material": "HfO2 with Y on 6.25% of the cation sites and Ta on 6.25% of the cation sites, as a (001) film at 0% biaxial strain", "series": ["Fluorite oxides with 2 Y on cation sites and 2 Ta on cation sites, in a cell of 32 formula units, as a (001) film at 0% strain: the host changes", "HfO2 with 2 X on cation sites and 2 Ta on cation sites, in a cell of 32 formula units, as a (001) film at 0% strain: the element X changes", "HfO2 with 2 Y on cation sites and 2 Ta on cation sites, in a cell of 32 formula units, as a (001) film: the strain changes"], "method": "Plane-wave PAW DFT in our DFT code, with static nuclei, in a neutral periodic cell of 32 formula units, Hf28Y2Ta2O64. Structures were searched with the learned potential PET-MAD, which also proposed the steps, and relaxed on r²SCAN+rVV10's forces at the k-point (¼, ¼, ¼). Values in r²SCAN, PBEsol and LDA are each relaxed again in that functional, on its own lattice, and HSE06's are single points on the r²SCAN+rVV10 structures. Energies, gaps and charges are taken on four k-points that include Γ, after a search for lower electronic states, which also tries spin in the main method, and in the others if the gap is narrow. A gap is between the last filled and the first empty level there, a defect's included. The smooth cutoff is centred at 570 eV, or 510 eV in HSE06. The film is a bulk cell with no surfaces, whose plane is held at this strain from the same composition's stress-free polar phase (positive is tensile). It can stretch and shear out of that plane. The polar phase's long axis is a, its polar and spacer layers alternate along b, and its polar axis is c. Space groups are those of the pure oxides. Each phase was tested for a plateau by relaxing its atoms further, towards 0.001 eV/Å, and then its cell if they moved, and any fall of over 0.5 meV per formula unit was kept. The cations are in one fixed quasi-random arrangement. Coordinations are Hoppe's effective ones, with their weighted bond lengths. The search for the tetragonal phase leans against forms in which Hf and Zr lose their eighth bond, and of two searches for a sevenfold phase, one that keeps it whole is preferred to one that half collapses. Each rival phase is clamped to the same plane, in the lowest of the orientations that fit it best. The polar phase has the film's named orientation, and is listed again in its own lowest one, which is the fair match for its rivals. Lattices are in the first one's axes. The orientations that are tried follow the pure phase's shape and symmetry, so with dopants or vacancies an untried one can lie lower. The other methods keep the main one's orientations, which needn't be their lowest, as the functionals differ in how far they favour a denser one. A phase that wasn't found may last in an orientation that fits less well. Two cells' levels are lined up by the mean electrostatic potential at their O atoms. There is no vibrational, surface or interface energy.", "known_errors": ["The checks against measurements give mean differences, for r²SCAN+rVV10 unless another method is named. Our marks were set beforehand. A value's is in brackets, and changes between compositions or stresses have to be within 50% of their size, with 80% going the right way.", "The polar phase's lattice constants, against measured ones of HfO2 with Ce, Y or Zr and of ZrO2: 0.6% off on 16 values (mark 1%). This met our marks.", "The HSE06 gap, against a film of Hf0.5Zr0.5O2: 6% too high on 1 value (mark 10%). This met our marks.", "The tetragonal phase's energy over the monoclinic's at 0 K, against the heats of that change in hot HfO2 and ZrO2: 28% too high on 2 values (mark 30%); the change is 98% off. This missed our marks.", "Whether the dopants with which one lab found a high remanent polarisation (Y, La, Sr, Ba, Nd, Sm and Er) favour polar over monoclinic HfO2, at 6.25%, more than those with a low one (Al, Ga, In, Mg, Co and Ni): 42 of 42 pairs go the right way. This met our marks. The order within either group wasn't tested.", "Which way HfO2's phases move with more Y, Sr, Ba, Mg or Ce, against experiment: 5 of 6 go the right way. This met our marks. The wrong one is Mg's.", "Other dopants weren't checked, nor the effects of vacancies or strain.", "VASP's r²SCAN+rVV10 differs by 6% on 23 energies (of 36 meV per formula unit on average).", "In undoped crystals, on 33 energies (of 47 meV per formula unit on average), the differences from the RPA are 6% for r²SCAN+rVV10, 33% for r²SCAN, 13% for PBEsol, 35% for LDA and 50% for HSE06.", "A doped cell's stress-free phases are searched twice, the second time harder. So a lower form may remain.", "Another quasi-random arrangement of the dopants changed 84 energies between phases by 24% on average, and 28 meV per formula unit at most."], "doubts": ["Some of these results are doubtful; see the notes after them."], "energy_over_the_polar_phase_meV_per_formula_unit": {"monoclinic (P2₁/c)": {"r²SCAN+rVV10": -31.7, "r²SCAN": -45.8, "PBEsol": -47.7, "LDA": -37.6, "HSE06": -51.0, "methods_agree_on_the_sign": "yes"}, "antipolar orthorhombic (Pbca)": {"r²SCAN+rVV10": -17.8, "r²SCAN": -13.4, "PBEsol": -14.9, "LDA": -17.2, "HSE06": -10.1, "methods_agree_on_the_sign": "yes"}, "tetragonal (P4₂/nmc)": {"r²SCAN+rVV10": 60.6, "r²SCAN": 57.3, "PBEsol": 56.8, "LDA": 57.3, "HSE06": 54.5, "methods_agree_on_the_sign": "yes"}, "non-polar orthorhombic (Pbcn)": {"r²SCAN+rVV10": 77.1, "r²SCAN": 34.5, "PBEsol": 73.1, "HSE06": 3.6, "methods_agree_on_the_sign": "yes among these, but there is no value in LDA"}, "best-oriented polar": {"r²SCAN+rVV10": 0.0, "r²SCAN": 0.0, "PBEsol": 0.0, "LDA": 0.0, "HSE06": 0.0, "methods_agree_on_the_sign": "too close to tell"}}, "lowest_of_these": {"r²SCAN+rVV10": "monoclinic", "r²SCAN": "monoclinic", "PBEsol": "monoclinic", "LDA": "monoclinic", "HSE06": "monoclinic"}, "changes": {"from": "HfO2 with Y on 6.25% of the cation sites and Ta on 6.25% of the cation sites, stress-free", "the monoclinic (P2₁/c) phase's energy over that of the polar phase in the film's named orientation, in meV per formula unit": {"r²SCAN+rVV10": 5.1, "r²SCAN": 8.1, "PBEsol": 6.0, "LDA": 4.7, "HSE06": 11.1, "methods_agree_on_the_sign": "yes"}, "the antipolar orthorhombic (Pbca) phase's energy over that of the polar phase in the film's named orientation, in meV per formula unit": {"r²SCAN+rVV10": 1.4, "r²SCAN": 1.9, "PBEsol": 1.2, "LDA": 1.0, "HSE06": 2.6, "methods_agree_on_the_sign": "too close to tell"}, "the tetragonal (P4₂/nmc) phase's energy over that of the polar phase in the film's named orientation, in meV per formula unit": {"r²SCAN+rVV10": 3.8, "r²SCAN": 1.5, "PBEsol": 3.3, "LDA": 8.2, "HSE06": 3.2, "methods_agree_on_the_sign": "too close to tell", "note": "In the other case the tetragonal cell has lost many of its eighth bonds."}, "the non-polar orthorhombic (Pbcn) phase's energy over that of the polar phase in the film's named orientation, in meV per formula unit": {"r²SCAN+rVV10": 16.2, "r²SCAN": 18.3, "PBEsol": 15.1, "HSE06": 11.7, "methods_agree_on_the_sign": "yes among these, but there is no value in LDA"}, "the polar phase's gap, in eV": {"r²SCAN+rVV10": -0.01, "r²SCAN": 0.0, "PBEsol": 0.0, "LDA": 0.0, "HSE06": 0.0, "methods_agree_on_the_sign": "too close to tell"}, "the polar phase's last filled and first empty levels, in eV": {"HSE06": [0.0, 0.0]}}, "phases": {"polar orthorhombic (Pca2₁)": {"search": "PET-MAD relaxed 17 starts, of which 17 kept this phase, and r²SCAN+rVV10 refined 1.", "r²SCAN+rVV10": {"a_b_c_A": [5.239, 5.03, 5.056], "angles_deg": [89.7, 89.9, 90.0], "volume_per_cation_site_A3": 33.3, "by_element": {"Y": {"coordination": 6.8, "bond_A": 2.256, "bader_charge_e": 2.25}, "Hf": {"coordination": 6.8, "bond_A": 2.132, "bader_charge_e": 2.73}, "Ta": {"coordination": 6.6, "bond_A": 2.046, "bader_charge_e": 3.04}, "O": {"coordination": 3.4, "bond_A": 2.129, "bader_charge_e": -1.36}}, "mean_anion_shifts_from_fluorite_A": {"tetragonal_along_a": 0.35, "polar_along_c": 0.285, "antipolar_along_c": 0.283}, "mean_stress_in_the_plane_GPa": 0.0, "rms_shift_from_the_pure_phase_A": 0.07}, "r²SCAN": {"a_b_c_A": [5.255, 5.042, 5.071], "angles_deg": [89.7, 89.9, 90.0]}, "PBEsol": {"a_b_c_A": [5.235, 5.029, 5.053], "angles_deg": [89.7, 89.9, 90.0]}, "LDA": {"a_b_c_A": [5.189, 4.989, 5.009], "angles_deg": [89.7, 89.9, 90.0]}, "gap_eV": {"r²SCAN+rVV10": 4.23, "r²SCAN": 4.24, "PBEsol": 3.73, "LDA": 3.73, "HSE06": 5.39}}, "monoclinic (P2₁/c)": {"search": "PET-MAD relaxed 20 starts, of which 20 kept this phase, and r²SCAN+rVV10 refined 4.", "r²SCAN+rVV10": {"a_b_c_A": [5.239, 5.03, 5.249], "angles_deg": [98.6, 90.0, 90.0], "volume_per_cation_site_A3": 34.19, "by_element": {"Y": {"coordination": 6.7, "bond_A": 2.244, "bader_charge_e": 2.23}, "Hf": {"coordination": 6.7, "bond_A": 2.126, "bader_charge_e": 2.72}, "Ta": {"coordination": 6.6, "bond_A": 2.043, "bader_charge_e": 3.04}, "O": {"coordination": 3.4, "bond_A": 2.124, "bader_charge_e": -1.35}}, "mean_stress_in_the_plane_GPa": -0.7}, "r²SCAN": {"a_b_c_A": [5.255, 5.042, 5.285], "angles_deg": [98.8, 90.0, 90.0]}, "PBEsol": {"a_b_c_A": [5.235, 5.029, 5.268], "angles_deg": [99.0, 90.0, 90.0]}, "LDA": {"a_b_c_A": [5.189, 4.989, 5.211], "angles_deg": [98.9, 90.0, 90.0]}, "gap_eV": {"r²SCAN+rVV10": 4.21, "r²SCAN": 4.17, "PBEsol": 3.66, "LDA": 3.66, "HSE06": 5.33}, "last_filled_and_first_empty_levels'_shifts_from_the_polar_phase_eV": {"HSE06": [-0.05, -0.11]}}, "antipolar orthorhombic (Pbca)": {"search": "PET-MAD relaxed 18 starts, of which 18 kept this phase, and r²SCAN+rVV10 refined 2.", "r²SCAN+rVV10": {"a_b_c_A": [5.239, 5.03, 5.008], "volume_per_cation_site_A3": 32.99, "by_element": {"Y": {"coordination": 6.8, "bond_A": 2.257, "bader_charge_e": 2.25}, "Hf": {"coordination": 6.8, "bond_A": 2.133, "bader_charge_e": 2.73}, "Ta": {"coordination": 6.8, "bond_A": 2.051, "bader_charge_e": 3.04}, "O": {"coordination": 3.4, "bond_A": 2.13, "bader_charge_e": -1.36}}, "mean_stress_in_the_plane_GPa": -0.6}, "r²SCAN": {"a_b_c_A": [5.255, 5.042, 5.021]}, "PBEsol": {"a_b_c_A": [5.235, 5.029, 5.007]}, "LDA": {"a_b_c_A": [5.189, 4.989, 4.966]}, "gap_eV": {"r²SCAN+rVV10": 4.27, "r²SCAN": 4.25, "PBEsol": 3.75, "LDA": 3.76, "HSE06": 5.41}, "last_filled_and_first_empty_levels'_shifts_from_the_polar_phase_eV": {"HSE06": [-0.12, -0.1]}}, "tetragonal (P4₂/nmc)": {"search": "PET-MAD relaxed 17 starts, of which 17 kept this phase, and r²SCAN+rVV10 refined 3.", "r²SCAN+rVV10": {"a_b_c_A": [5.239, 5.03, 5.077], "angles_deg": [90.6, 91.1, 90.0], "volume_per_cation_site_A3": 33.44, "by_element": {"Y": {"coordination": 7.5, "bond_A": 2.302, "bader_charge_e": 2.26}, "Hf": {"coordination": 6.4, "bond_A": 2.126, "bader_charge_e": 2.74}, "Ta": {"coordination": 5.1, "bond_A": 1.958, "bader_charge_e": 3.01}, "O": {"coordination": 3.2, "bond_A": 2.121, "bader_charge_e": -1.36}}, "mean_stress_in_the_plane_GPa": -0.7, "rms_shift_from_the_pure_phase_A": 0.23, "share_of_Hf_and_Zr_with_eight_bonds_of_those_that_vacancies_allow": 0.64}, "r²SCAN": {"a_b_c_A": [5.255, 5.042, 5.094], "angles_deg": [90.9, 91.4, 90.0]}, "PBEsol": {"a_b_c_A": [5.235, 5.029, 5.075], "angles_deg": [90.8, 91.2, 90.0]}, "LDA": {"a_b_c_A": [5.189, 4.989, 5.024], "angles_deg": [90.3, 90.8, 90.0]}, "gap_eV": {"r²SCAN+rVV10": 4.38, "r²SCAN": 4.41, "PBEsol": 3.87, "LDA": 3.87, "HSE06": 5.53}, "last_filled_and_first_empty_levels'_shifts_from_the_polar_phase_eV": {"HSE06": [-0.08, 0.07]}}, "non-polar orthorhombic (Pbcn)": {"search": "PET-MAD relaxed 17 starts, of which 17 kept this phase, and r²SCAN+rVV10 refined 1.", "r²SCAN+rVV10": {"a_b_c_A": [5.239, 5.03, 5.622], "volume_per_cation_site_A3": 37.04, "by_element": {"Y": {"coordination": 5.9, "bond_A": 2.235, "bader_charge_e": 2.27}, "Hf": {"coordination": 5.8, "bond_A": 2.09, "bader_charge_e": 2.74}, "Ta": {"coordination": 5.7, "bond_A": 1.995, "bader_charge_e": 3.05}, "O": {"coordination": 2.9, "bond_A": 2.088, "bader_charge_e": -1.37}}, "mean_stress_in_the_plane_GPa": 4.7}, "r²SCAN": {"a_b_c_A": [5.255, 5.042, 5.647]}, "PBEsol": {"a_b_c_A": [5.235, 5.029, 5.627]}, "gap_eV": {"r²SCAN+rVV10": 4.65, "r²SCAN": 4.61, "PBEsol": 4.15, "HSE06": 5.82}, "last_filled_and_first_empty_levels'_shifts_from_the_polar_phase_eV": {"HSE06": [-0.33, 0.1]}}, "best-oriented polar": {"search": "PET-MAD relaxed 18 starts, of which 18 kept this phase, and r²SCAN+rVV10 refined 2.", "r²SCAN+rVV10": {"a_b_c_A": [5.239, 5.03, 5.056], "angles_deg": [89.7, 89.9, 90.0], "volume_per_cation_site_A3": 33.3, "by_element": {"Y": {"coordination": 6.8, "bond_A": 2.256, "bader_charge_e": 2.25}, "Hf": {"coordination": 6.8, "bond_A": 2.132, "bader_charge_e": 2.73}, "Ta": {"coordination": 6.6, "bond_A": 2.046, "bader_charge_e": 3.04}, "O": {"coordination": 3.4, "bond_A": 2.129, "bader_charge_e": -1.36}}, "mean_stress_in_the_plane_GPa": 0.0}, "r²SCAN": {"a_b_c_A": [5.255, 5.042, 5.071], "angles_deg": [89.7, 89.9, 90.0]}, "PBEsol": {"a_b_c_A": [5.235, 5.029, 5.053], "angles_deg": [89.7, 89.9, 90.0]}, "LDA": {"a_b_c_A": [5.189, 4.989, 5.009], "angles_deg": [89.7, 89.9, 90.0]}, "gap_eV": {"r²SCAN+rVV10": 4.24, "r²SCAN": 4.24, "PBEsol": 3.73, "LDA": 3.73, "HSE06": 5.39}, "last_filled_and_first_empty_levels'_shifts_from_the_polar_phase_eV": {"HSE06": [0.0, 0.0]}}}, "r²SCAN+rVV10_structure_of_the_polar_phase": {"cell_A": [[10.477, 0.0, 0.0], [0.0, 10.06, 0.0], [0.024, 0.047, 10.111]], "fractional_positions": {"Y": "0.0127 0.0071 0.0014; 0.5134 0.5041 0.5006", "Hf": "0.0171 0.0085 0.5004; 0.9841 0.2421 0.2513; 0.9852 0.2411 0.7495; 0.0151 0.5092 0.9998; 0.0158 0.5085 0.4999; 0.9827 0.7420 0.2526; 0.9815 0.7406 0.7491; 0.2342 0.0091 0.2488; 0.2337 0.0101 0.7502; 0.2644 0.2401 0.9971; 0.2673 0.2385 0.4973; 0.2334 0.5086 0.7516; 0.2684 0.7428 0.9981; 0.2652 0.7432 0.5016; 0.5169 0.0095 0.0008; 0.5156 0.0081 0.4979; 0.4852 0.2407 0.2505; 0.4836 0.2397 0.7508; 0.5164 0.5075 0.0002; 0.4854 0.7415 0.2498; 0.7347 0.0108 0.2501; 0.7361 0.0096 0.7520; 0.7669 0.2439 0.0019; 0.7681 0.2408 0.5012; 0.7341 0.5107 0.2501; 0.7334 0.5078 0.7500; 0.7673 0.7415 0.9988; 0.7650 0.7412 0.4993", "Ta": "0.2330 0.5099 0.2485; 0.4842 0.7413 0.7486", "O": "0.1359 0.1527 0.1300; 0.1190 0.1445 0.3757; 0.1326 0.1442 0.6237; 0.1257 0.1531 0.8701; 0.0696 0.4176 0.1876; 0.1883 0.4132 0.4225; 0.0688 0.4105 0.6795; 0.1855 0.4140 0.9331; 0.1401 0.6416 0.1281; 0.1167 0.6430 0.3738; 0.1341 0.6434 0.6243; 0.1164 0.6446 0.8758; 0.0724 0.9066 0.1934; 0.1866 0.9113 0.4349; 0.0687 0.9085 0.6806; 0.1921 0.9074 0.9256; 0.3826 0.1118 0.1243; 0.3684 0.0962 0.3742; 0.3828 0.1046 0.6244; 0.3691 0.1032 0.8754; 0.3131 0.3514 0.1842; 0.4314 0.3247 0.4260; 0.3192 0.3441 0.6751; 0.4322 0.3397 0.9316; 0.3809 0.6013 0.1274; 0.3554 0.6082 0.3687; 0.3832 0.6161 0.6336; 0.3697 0.6080 0.8745; 0.3223 0.8436 0.1735; 0.4361 0.8352 0.4323; 0.3226 0.8399 0.6848; 0.4410 0.8360 0.9235; 0.6325 0.1454 0.1245; 0.6174 0.1436 0.3739; 0.6331 0.1398 0.6251; 0.6152 0.1457 0.8761; 0.5659 0.4104 0.1812; 0.6917 0.4055 0.4246; 0.5714 0.4064 0.6933; 0.6853 0.4150 0.9356; 0.6311 0.6449 0.1222; 0.6232 0.6519 0.3709; 0.6307 0.6534 0.6320; 0.6126 0.6488 0.8722; 0.5672 0.9114 0.1819; 0.6845 0.9129 0.4341; 0.5626 0.9034 0.6862; 0.6855 0.9135 0.9334; 0.8768 0.1129 0.1315; 0.8687 0.1054 0.3769; 0.8853 0.1039 0.6261; 0.8611 0.1138 0.8713; 0.8218 0.3467 0.1787; 0.9396 0.3369 0.4337; 0.8186 0.3405 0.6797; 0.9380 0.3392 0.9325; 0.8852 0.6091 0.1244; 0.8685 0.6037 0.3753; 0.8814 0.6047 0.6237; 0.8656 0.5990 0.8749; 0.8185 0.8428 0.1780; 0.9337 0.8383 0.4321; 0.8155 0.8412 0.6796; 0.9297 0.8290 0.9233"}}, "notes_on_the_results": {"doubts": ["The cell that is listed as tetragonal is so only on average. It has distorted with the cell's own period, and only 64% of the Hf and Zr that could have eight bonds keep them. An undistorted tetragonal phase would lie higher.", "In LDA, the Pbcn phase relaxed to a structure nearer to the monoclinic phase. It ended 0.10 Å rms from the pure monoclinic phase, with 0 atoms over 0.7 Å from its sites, and 14% of the way to the tetragonal phase."]}, "run_times": ["one phase's search with PET-MAD, and its r²SCAN+rVV10 relaxations in our DFT code, 10 runs (96 atoms): 186 to 580 s each on 4 vCPUs (AMD EPYC).", "tighter r²SCAN+rVV10 relaxations of the phases in our DFT code, 7 runs (96 atoms): 66 to 93 s each on 8 vCPUs (AMD EPYC, AMD EPYC 9755).", "one phase's r²SCAN+rVV10 relaxations in our DFT code as a clamped film, with starts and steps from PET-MAD, 6 runs (96 atoms): 137 to 407 s each on 8 vCPUs (AMD EPYC, AMD EPYC 9755, Intel Xeon).", "r²SCAN+rVV10 single points in our DFT code, with a search for lower electronic states and Bader charges (96 atoms): 2,348 s on 8 vCPUs (AMD EPYC 9755).", "the phases, bands and saddle relaxed again in r²SCAN, in our DFT code, with steps from PET-MAD (96 atoms): 2,696 s on 8 vCPUs (AMD EPYC 9755).", "tighter r²SCAN relaxations of the phases in our DFT code (96 atoms): 405 s on 8 vCPUs (AMD EPYC 9755).", "r²SCAN single points in our DFT code, with a search for lower electronic states (96 atoms): 1,480 s on 8 vCPUs (AMD EPYC 9755).", "the phases, bands and saddle relaxed again in PBEsol, in our DFT code, with steps from PET-MAD (96 atoms): 1,723 s on 8 vCPUs (AMD EPYC 9755).", "tighter PBEsol relaxations of the phases in our DFT code (96 atoms): 441 s on 8 vCPUs (AMD EPYC 9755).", "PBEsol single points in our DFT code, with a search for lower electronic states (96 atoms): 267 s on 8 vCPUs (AMD EPYC 9755).", "the phases, bands and saddle relaxed again in LDA, in our DFT code, with steps from PET-MAD (96 atoms): 2,041 s on 8 vCPUs (AMD EPYC 9755).", "tighter LDA relaxations of the phases in our DFT code (96 atoms): 242 s on 8 vCPUs (AMD EPYC 9755).", "LDA single points in our DFT code, with a search for lower electronic states (96 atoms): 233 s on 8 vCPUs (AMD EPYC 9755).", "HSE06 single points in our DFT code, with a search for lower electronic states (96 atoms): 91 s on one H100."]}